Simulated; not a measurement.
{"series": "A molecule breaks one of a surface atom's bonds (the proton's relay: none; the surface: Si(111), with one H on each top Si atom; the site: 1; the bond: to *Si (a back bond); the atom's end groups: Cl₃; the atom's bonds to the solid: 1; the added atom: Ge)", "what_changes": "the etchant", "about": "These values are gathered from the members' own records, and the series may have further members that aren't given here. A pair of members is compared in the methods that have both. The methods disagree on it if two put it in opposite orders, each by more than any stated margin, and it's otherwise too close to tell if one is within that margin. Signs are counted likewise. A percentage is null where the mean size is within the margin. Agreement between methods doesn't show that they're right.", "quantities": [{"quantity": "the adsorption energy, in eV", "methods_and_checks": [{"for": ["Cl₂"], "about": "Plane-wave PAW DFT on slabs in the DFT code, with no zero-point terms. A learned potential proposed the structures, r²SCAN+rVV10 converged them, and any other method is a single point on those. Where 17 saddles from the same search were set against experiments, mostly for small molecules on silicon and metals, r²SCAN+rVV10's energy from the gas was off by 0.38 eV on average (70% of their mean size), and too low in 16. Against seven measured activation energies of eliminations from silanes, halodisilanes and germanes in the gas, r²SCAN+rVV10 with zero-point terms was off by 0.18 eV on average (8%), and missed our mark on the changes between like reactions (0.28 eV off, or about 100% of their mean size). On those molecules ωB97M-V (7%) and CCSD(T) (5%) met our marks. The highest step of one atom's removal didn't predict the measured activation energies of eight whole etches of Si and SiO₂, and missed our mark. Three of those, all by halogens or their atoms, had a stage for which no path to a stable product was found, and the other five were off by 0.8 eV on average (about 80%). RPBE has no dispersion term, so can put a state that dispersion binds, as it does a large adsorbed molecule, far too high. The methods' agreement is therefore also counted without it."}, {"for": ["HF"], "about": "Plane-wave PAW DFT on slabs in the DFT code, with no zero-point terms. A learned potential proposed the structures, r²SCAN+rVV10 converged them, and any other method is a single point on those. Where 17 saddles from the same search were set against experiments, mostly for small molecules on silicon and metals, r²SCAN+rVV10's energy from the gas was off by 0.38 eV on average (70% of their mean size), and too low in 16. Against seven measured activation energies of eliminations from silanes, halodisilanes and germanes in the gas, r²SCAN+rVV10 with zero-point terms was off by 0.18 eV on average (8%), and missed our mark on the changes between like reactions (0.28 eV off, or about 100% of their mean size). On those molecules ωB97M-V (7%) and CCSD(T) (5%) met our marks. The highest step of one atom's removal didn't predict the measured activation energies of eight whole etches of Si and SiO₂, and missed our mark. Three of those, all by halogens or their atoms, had a stage for which no path to a stable product was found, and the other five were off by 0.8 eV on average (about 80%). RPBE has no dispersion term, so can put a state that dispersion binds, as it does a large adsorbed molecule, far too high. The methods' agreement is therefore also counted without it. A value “on a cluster” is a hybrid's on the slab, corrected to the named method on a cluster that is cut from it, and so isn't independent of that hybrid's."}], "members": [{"member": "Cl₂", "note": "Its own record lists a doubt. A search for the etchant's first reaction there has a record of its own.", "r²SCAN+rVV10": -0.27, "HSE06-D3(BJ)": -0.32, "rev-vdW-DF2": -0.27, "RPBE": 0.16, "ωB97M-V": -0.3}, {"member": "HF", "r²SCAN+rVV10": -0.27, "CCSD(T) on a cluster": -0.21, "HSE06-D3(BJ)": -0.22, "rev-vdW-DF2": -0.24, "RPBE": -0.05, "ωB97M-V": -0.24}], "agreement": {"margin": 0.03, "all methods but RPBE and CCSD(T) on a cluster": {"on_each_member's_sign": {"agree": 2, "disagree": 0}, "on_each_pair's_order": {"agree": 0, "disagree": 0, "too_close_to_tell": 1}}, "all methods": {"on_each_member's_sign": {"agree": 1, "disagree": 1}, "on_each_pair's_order": {"agree": 0, "disagree": 1}}, "HSE06-D3(BJ) against r²SCAN+rVV10": {"on_each_member's_sign": {"agree": 2, "disagree": 0}, "on_each_pair's_order": {"agree": 0, "disagree": 0, "too_close_to_tell": 1}, "mean_difference": 0.0, "mean_absolute_difference_as_percent_of_the_mean_size": 18.5, "mean_absolute_difference_in_changes_between_members_as_percent_of_their_mean_size": null}, "rev-vdW-DF2 against r²SCAN+rVV10": {"on_each_member's_sign": {"agree": 2, "disagree": 0}, "on_each_pair's_order": {"agree": 0, "disagree": 0, "too_close_to_tell": 1}, "mean_difference": 0.015, "mean_absolute_difference_as_percent_of_the_mean_size": 5.6, "mean_absolute_difference_in_changes_between_members_as_percent_of_their_mean_size": null}, "ωB97M-V against r²SCAN+rVV10": {"on_each_member's_sign": {"agree": 2, "disagree": 0}, "on_each_pair's_order": {"agree": 0, "disagree": 0, "too_close_to_tell": 1}, "mean_difference": 0.0, "mean_absolute_difference_as_percent_of_the_mean_size": 11.1, "mean_absolute_difference_in_changes_between_members_as_percent_of_their_mean_size": null}, "RPBE against r²SCAN+rVV10": {"on_each_member's_sign": {"agree": 1, "disagree": 1}, "on_each_pair's_order": {"agree": 0, "disagree": 0, "too_close_to_tell": 1}, "mean_difference": 0.325, "mean_absolute_difference_as_percent_of_the_mean_size": 120.4, "mean_absolute_difference_in_changes_between_members_as_percent_of_their_mean_size": null}}}, {"quantity": "the reaction energy, in eV", "methods_and_checks": [{"for": ["Cl₂"], "about": "Plane-wave PAW DFT on slabs in the DFT code, with no zero-point terms. A learned potential proposed the structures, r²SCAN+rVV10 converged them, and any other method is a single point on those. Where 17 saddles from the same search were set against experiments, mostly for small molecules on silicon and metals, r²SCAN+rVV10's energy from the gas was off by 0.38 eV on average (70% of their mean size), and too low in 16. Against seven measured activation energies of eliminations from silanes, halodisilanes and germanes in the gas, r²SCAN+rVV10 with zero-point terms was off by 0.18 eV on average (8%), and missed our mark on the changes between like reactions (0.28 eV off, or about 100% of their mean size). On those molecules ωB97M-V (7%) and CCSD(T) (5%) met our marks. The highest step of one atom's removal didn't predict the measured activation energies of eight whole etches of Si and SiO₂, and missed our mark. Three of those, all by halogens or their atoms, had a stage for which no path to a stable product was found, and the other five were off by 0.8 eV on average (about 80%). RPBE has no dispersion term, so can put a state that dispersion binds, as it does a large adsorbed molecule, far too high. The methods' agreement is therefore also counted without it."}, {"for": ["HF"], "about": "Plane-wave PAW DFT on slabs in the DFT code, with no zero-point terms. A learned potential proposed the structures, r²SCAN+rVV10 converged them, and any other method is a single point on those. Where 17 saddles from the same search were set against experiments, mostly for small molecules on silicon and metals, r²SCAN+rVV10's energy from the gas was off by 0.38 eV on average (70% of their mean size), and too low in 16. Against seven measured activation energies of eliminations from silanes, halodisilanes and germanes in the gas, r²SCAN+rVV10 with zero-point terms was off by 0.18 eV on average (8%), and missed our mark on the changes between like reactions (0.28 eV off, or about 100% of their mean size). On those molecules ωB97M-V (7%) and CCSD(T) (5%) met our marks. The highest step of one atom's removal didn't predict the measured activation energies of eight whole etches of Si and SiO₂, and missed our mark. Three of those, all by halogens or their atoms, had a stage for which no path to a stable product was found, and the other five were off by 0.8 eV on average (about 80%). RPBE has no dispersion term, so can put a state that dispersion binds, as it does a large adsorbed molecule, far too high. The methods' agreement is therefore also counted without it. A value “on a cluster” is a hybrid's on the slab, corrected to the named method on a cluster that is cut from it, and so isn't independent of that hybrid's."}], "members": [{"member": "Cl₂", "note": "Its own record lists a doubt. A search for the etchant's first reaction there has a record of its own.", "r²SCAN+rVV10": -2.64, "HSE06-D3(BJ)": -2.34, "rev-vdW-DF2": -2.33, "RPBE": -2.79, "ωB97M-V": -2.54}, {"member": "HF", "r²SCAN+rVV10": 0.24, "CCSD(T) on a cluster": 0.38, "HSE06-D3(BJ)": 0.63, "rev-vdW-DF2": 0.4, "RPBE": -0.23, "ωB97M-V": 0.35}], "agreement": {"margin": 0.03, "all methods but RPBE and CCSD(T) on a cluster": {"on_each_member's_sign": {"agree": 2, "disagree": 0}, "on_each_pair's_order": {"agree": 1, "disagree": 0}}, "all methods": {"on_each_member's_sign": {"agree": 1, "disagree": 1}, "on_each_pair's_order": {"agree": 1, "disagree": 0}}, "HSE06-D3(BJ) against r²SCAN+rVV10": {"on_each_member's_sign": {"agree": 2, "disagree": 0}, "on_each_pair's_order": {"agree": 1, "disagree": 0}, "mean_difference": 0.345, "mean_absolute_difference_as_percent_of_the_mean_size": 24.0, "mean_absolute_difference_in_changes_between_members_as_percent_of_their_mean_size": 3.1}, "rev-vdW-DF2 against r²SCAN+rVV10": {"on_each_member's_sign": {"agree": 2, "disagree": 0}, "on_each_pair's_order": {"agree": 1, "disagree": 0}, "mean_difference": 0.235, "mean_absolute_difference_as_percent_of_the_mean_size": 16.3, "mean_absolute_difference_in_changes_between_members_as_percent_of_their_mean_size": 5.2}, "ωB97M-V against r²SCAN+rVV10": {"on_each_member's_sign": {"agree": 2, "disagree": 0}, "on_each_pair's_order": {"agree": 1, "disagree": 0}, "mean_difference": 0.105, "mean_absolute_difference_as_percent_of_the_mean_size": 7.3, "mean_absolute_difference_in_changes_between_members_as_percent_of_their_mean_size": 0.3}, "RPBE against r²SCAN+rVV10": {"on_each_member's_sign": {"agree": 1, "disagree": 1}, "on_each_pair's_order": {"agree": 1, "disagree": 0}, "mean_difference": -0.31, "mean_absolute_difference_as_percent_of_the_mean_size": 21.5, "mean_absolute_difference_in_changes_between_members_as_percent_of_their_mean_size": 11.1}}}]}